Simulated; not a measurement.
{"formula": "BaGeO3", "space_group": "P2_12_12_1", "property": "vacancy", "of": {"defect": "Ba vacancy", "charge": 0}, "method": {"name": "r²SCAN supercell, relaxed in a fixed cell", "program": "dft", "known_error": "In 25 pure metals the vacancy's energy was 0.3 eV from the measured one on average and up to 1.1 eV off, and five vacancies other than O's in compounds with a gap were 0.2 to 1.1 eV too low; no alloy or metallic compound was checked, and of magnetic compounds only two oxides, whose O vacancies were 0.3 and 0.9 eV too high."}, "notes": ["It is in a supercell of 80 atoms that repeats every 10.9 Å.", "In the compound the chemical potential of Ba is at most its element's, and wherever it is lower, the vacancy costs less by as much.", "Only the neutral defect was calculated, though in a crystal with a gap a charged one may cost less.", "The remaining notes are on the crystal's structure and ground state.", "A real form can lie above another if it is made at high pressure or temperature. DFT can also misrank two forms, as r²SCAN puts rutile above anatase, and hcp Co above bcc.", "The gap in r²SCAN is typically 20 to 30% too narrow, by our tests."], "caution": "Some of these results are doubtful; see the notes after them.", "structure": {"cell": {"a": 4.625, "b": 5.735, "c": 12.875}, "sites": [["Ba", "4a", 0.2237, 0.1828, 0.3606], ["Ge", "4a", 0.1742, 0.8074, 0.5762], ["O", "4a", 0.2099, 0.2865, 0.9492], ["O", "4a", 0.2368, 0.1026, 0.5884], ["O", "4a", 0.2443, 0.6156, 0.6757]], "relaxed_in": "r²SCAN", "starting_structure": "a calculated one from the Materials Project"}, "values": {"formation_energy_with_its_atom_put_in_its_element_eV": 11.09, "the_same_with_no_atom_moved_eV": 11.83, "element_as": "bcc Ba (space group Im-3m)", "change_of_net_moment_muB": 2.0}, "ground_state": {"method": "r²SCAN", "program": "dft", "energy_above_hull_meV_per_atom": 15, "magnetic_order": "none"}, "notes_on_the_results": {"notes": ["Relaxing moves the nearest atoms: 7 O by between 0.15 Å inwards and 0.61 Å outwards. The distances that shorten by 0.4 Å or more, to under 3.6 Å, are 1 Ba–O from 3.87 to 3.04 Å and 1 O–O from 3.87 to 3.47 Å.", "The crystal's gap in r²SCAN is 4.38 eV, and the vacancy leaves 1.0 empty states in it, about 0.5 eV above the valence band, and 1.0 empty states about 0.1 eV above the valence band. Its filled levels lie up to about 0.1 eV above the valence band.", "Many real oxides, nitrides and halides trap a hole on one or two anions beside a cation's vacancy, and a functional without exact exchange tends to spread it. So such a vacancy's empty levels may lie much deeper in the gap, and nothing here shows that it is a shallow acceptor.", "A learned potential (PET-OMat) gave DFT its first guess. It also pushed the atoms around this vacancy to look for other minima, and the lowest that it reached in that way led DFT to the same energy as another starting structure. From the undistorted crystal, DFT reached the same energy. Four further starting structures for DFT had a new bond between two of the vacancy's anions. Those gave no clearly lower form. Also relaxed: the same site from a starting structure with bonded anions, 0.32 eV higher (its largest move is O's 1.60 Å and its shortest new contact is O–O at 1.48 Å); the same site from a starting structure with bonded anions, 0.86 eV higher (its largest move is O's 1.05 Å and its shortest new contact is O–O at 1.50 Å); the same site from a starting structure with bonded anions, 0.98 eV higher (its largest move is O's 1.10 Å and its shortest new contact is O–O at 1.49 Å); the same site from a starting structure with bonded anions, 1.04 eV higher.", "The remaining notes are on the crystal's structure and ground state.", "The crystal lies 15 meV per atom above another structure of this formula, one from OQMD in space group C2/c."]}, "run_times": {"this_property": ["The learned potential PET-OMat, relaxations of a supercell with a vacancy (79 atoms, 1 defect position): 2.0 min on 16 vCPUs (AMD EPYC).", "r²SCAN relaxation in a fixed cell, 11 runs (6 k-points): from 44 s (79 atoms, 7 steps) to 3.7 min (79 atoms, spin-polarised, 15 steps) on 16 vCPUs, summing to 18 min.", "r²SCAN single point, 20 runs (79 atoms, spin-polarised): from 41 s (6 k-points) to 2.2 min (16 k-points) on 16 vCPUs (AMD EPYC), summing to 19 min.", "r²SCAN single point, 2 runs (20 atoms): 14 s (24 k-points) and 21 s (64 k-points) on 4 vCPUs (AMD EPYC).", "Together these used 10 vCPU-hours.", "Its runs, timed or not, include those on the perfect crystal, but not any shared ones behind its element's energy."]}}